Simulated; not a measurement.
{"formula": "Sc3Co2RuSn3", "space_group": "P-62m", "property": "Mössbauer parameters", "of": {"nucleus": "99Ru"}, "method": {"name": "r²SCAN", "program": "dft", "known_error": "In our tests its isomer shifts missed 11 measured ones by 0.06 mm/s on average, of a range of 1.9."}, "notes": ["The parameters are for atoms at rest. Velocities are for the γ ray of 89.4 keV. The coupling is eQVzz, for the excited level's tabulated quadrupole moment Q of +231 mb (Stone, IAEA, INDC(NDS)-0833, 2021).", "The hyperfine field rests on the calculated magnetic order, leaves out its orbital and dipolar parts, which can be as large, and isn't given as a value. In our tests on two oxides, with parallel spins, it was 0.9 and 2.9 times the measured one.", "The isomer shift is against Ru metal, from the density at the nucleus by a straight line that is fitted to the measured shifts of 11 sites. Four of those are complex ions, which we calculated in salts of our own choice. We haven't compared this nucleus's calculated couplings with measured ones.", "Spin–orbit coupling is left out, which can move the gradients at and beside Sn. In our tests it moved some heavy elements' by next to nothing, and Bi's in Bi₂Se₃ by over half.", "The gradients are those of the magnetic state, whose order, uneven filling of the orbitals or slight distortion can give a site a gradient or an asymmetry that the structure's symmetry forbids.", "The remaining notes are on the crystal's structure and ground state.", "r²SCAN puts the magnetic metals Cr, Fe and Co too low in energy beside many of their compounds, so one that has been made can seem unstable, most of all where that element is among its competing phases.", "r²SCAN can give a metal moments that are too large, or that the real one lacks, and can choose the wrong order."], "caution": "The crystal's structure or ground state is in some doubt; see the notes after the results.", "values": {"sites": {"Ru": {"isomer_shift_mm_per_s": -0.53, "quadrupole_coupling_mm_per_s": 1.35, "Vzz_1e21_V_per_m2": 17.4, "asymmetry": 0.03, "Vzz_axis": "along c", "contact_hyperfine_field_T": null}}}, "structure": {"cell": {"a": 7.46, "c": 3.364}, "sites": [["Sc", "3f", 0.3867, 0, 0], ["Co", "2d", "1/3", "2/3", 0.5], ["Ru", "1a", 0, 0, 0], ["Sn", "3g", 0.7127, 0, 0.5]], "relaxed_in": "r²SCAN", "starting_structure": "a calculated one from the Alexandria database"}, "ground_state": {"method": "r²SCAN", "program": "dft", "energy_above_hull_meV_per_atom": 63, "magnetic_order": "antiferromagnetic"}, "notes_on_the_results": {"notes": ["At Ru the calculation gives a contact hyperfine field of size 6.0 T.", "By Löwdin's projections, Ru's d orbitals hold 7.62 electrons, and dxy + dx²−y² − (dxz + dyz)/2 − dz² is +0.35, with z along the axis of Vzz. These counts move charge from anions to cations, so they compare only between sites with like neighbours, and to about 0.03 electron. A positive imbalance makes Vzz more positive, but uneven p orbitals, which aren't counted, often outweigh it.", "The remaining notes are on the crystal's structure and ground state.", "In its magnetic order, a distortion shifts atoms by up to 0.02 Å, which is averaged out in the structure that is given."]}, "run_times": {"this_property": ["r²SCAN single point with electric field gradients, 2 runs (18 atoms, spin-polarised): 3.0 min (270 k-points) and 7.5 min (600 k-points) on 16 vCPUs.", "r²SCAN single point (18 atoms, 360 k-points, spin-polarised): 4.5 min on 16 vCPUs (AMD EPYC).", "Together these used 4.0 vCPU-hours."]}}